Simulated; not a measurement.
{"formula": "Ti2VMo6", "space_group": "C2/m", "property": "relaxed structure and formation energy", "method": {"name": "r²SCAN", "program": "dft", "known_error": "On magnetic metals in our tests, it missed measured formation enthalpies by 0.08 eV per atom and volumes by 2% on average. Its competing phases and elements may have used any of our builds. Put on one zero, their energies agreed within 0.13 meV per atom in nine of ten, but about one magnetic run in fifty ended in another state."}, "notes": ["A learned potential took the relaxation's first steps, and DFT finished it. No distortion of lower symmetry was looked for, except any that an order of spins or orbitals brings, so the crystal may be unstable against one.", "The hull is built from a list of measured and predicted phases of these elements, in the same method. Most of those were relaxed by a learned potential and then loosely by DFT, which in a few left the potential's cell as it was.", "In our tests the cohesive energies of 22 transition metals missed by 0.4 eV per atom on average, and a compound carries its elements' errors in proportion.", "The states at the Fermi level are averaged over about 0.1 eV.", "A label such as Mo1 counts that element's sites, in the structure's order.", "The formation energy is relative to ω-Ti (lower in r²SCAN than its usual form), bcc V and bcc Mo.", "Our list of phases has no other structure of this formula, so none was compared."], "caution": "Some of these results are doubtful; see the notes after them.", "structure": {"cell": {"a": 12.954, "b": 4.377, "c": 5.221, "beta": 110.77}, "sites": [["Ti", "4i", 0.1128, 0, 0.563], ["V", "2a", 0, 0, 0], ["Mo", "4i", 0.2228, 0, 0.1225], ["Mo", "4i", 0.3351, 0, 0.6737], ["Mo", "4i", 0.4473, 0, 0.2227]], "relaxed_in": "r²SCAN", "before_relaxation": {"source": "a calculated one from the Alexandria database", "space_group": "C2/m", "cell": {"a": 13.008, "b": 4.393, "c": 5.248, "beta": 110.8}, "sites": [["Ti", "4i", 0.1126, 0, 0.5626], ["V", "2a", 0, 0, 0], ["Mo", "4i", 0.2223, 0, 0.1208], ["Mo", "4i", 0.3348, 0, 0.6725], ["Mo", "4i", 0.4471, 0, 0.2226]]}}, "values": {"formation_energy_eV_per_atom": -0.115, "energy_above_hull_meV_per_atom": 28, "cohesive_energy_eV_per_atom": 5.43, "band_gap_eV": 0.0, "states_at_fermi_level_per_eV_per_atom": 0.76, "unenhanced_sommerfeld_coefficient_mJ_per_K2_per_mol_of_atoms": 1.8, "density_g_per_cm3": 8.67, "volume_Å3_per_atom": 15.38, "magnetic_order": "ferromagnetic", "kind_of_order_is_decided_in_this_method": false, "net_moment_μB_per_formula_unit": 0.66, "dimensions_of_bonding": 3, "is_polar": false, "nearest_neighbours_Å": {"Mo–Mo": 2.65, "V–Mo": 2.68, "Ti–Mo": 2.7}, "neighbours": {"Ti": "11 Mo at 2.70 to 3.14 Å, 1 Ti at 2.76 Å and 2 V at 2.78 and 3.12 Å", "V": "10 Mo (4 at 2.68, 2 at 2.73 and 4 at 3.11 Å) and 4 Ti (2 at 2.78 and 2 at 3.12 Å)", "Mo1": "9 Mo (6 at 2.65 to 2.77 and 3 at 3.17 Å), 1 V at 2.73 Å and 4 Ti (1 at 2.76, 2 at 3.09 and 1 at 3.10 Å)", "Mo2": "9 Mo (5 at 2.65 to 2.73 and 4 at 3.17 to 3.18 Å), 3 Ti (2 at 2.71 and 1 at 2.73 Å) and 2 V at 3.11 Å", "Mo3": "8 Mo at 2.68 to 3.18 Å, 2 V at 2.68 Å and 4 Ti (2 at 2.70 and 2 at 3.14 Å)"}, "lowest_mixture_of_other_formulas": [{"formula": "TiMo2", "space_group": "I4/mmm", "share_of_atoms": 0.583, "formation_energy_eV_per_atom": -0.147, "structure_is_from": "OQMD"}, {"formula": "V2Mo3", "space_group": "R-3m", "share_of_atoms": 0.278, "formation_energy_eV_per_atom": -0.137, "structure_is_from": "Alexandria"}, {"formula": "TiMo4", "space_group": "R-3m", "share_of_atoms": 0.139, "formation_energy_eV_per_atom": -0.137, "structure_is_from": "OQMD"}], "energy_above_that_mixture_meV_per_atom": 28}, "notes_on_the_results": {"notes": ["The magnetic order is undecided, since the lowest states are too close to rank with confidence. DFT often gives a metal weak moments that the real one lacks, so this one's may not be real."]}, "run_times": {"relaxation_and_ground_state": ["The learned potential PET-OMat, first guess at the structure, which DFT may not use (9 atoms): 8 s on 4 vCPUs (AMD EPYC).", "r²SCAN single point, 6 runs (9 atoms): from 11 s (256 k-points, light settings) to 20 s (72 k-points, spin-polarised) on 4 vCPUs (AMD EPYC), summing to 81 s.", "r²SCAN single point, 27 runs: from 8 s (9 atoms, 243 k-points, spin-polarised, light settings) to 71 s (9 atoms, 768 k-points, spin-polarised) on 16 vCPUs, summing to 9.2 min.", "r²SCAN relaxation, 3 runs: from 15 s (9 atoms, 315 k-points, 8 steps) to 61 s (18 atoms, 360 k-points, spin-polarised, 5 steps) on 16 vCPUs (AMD EPYC), summing to 1.9 min.", "r²SCAN single point, 2 runs (18 atoms, spin-polarised, light settings): 71 s (120 k-points) and 88 s (128 k-points) on 16 vCPUs (AMD EPYC).", "r²SCAN single point with band energies (9 atoms, 720 k-points, bands at 465 k-points, spin-polarised): 44 s on 16 vCPUs (AMD EPYC).", "Together these used 4.0 vCPU-hours."]}}